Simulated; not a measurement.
{"film": "amorphous InGaZnO₄ (cooled at 270 K/ps)", "defect": "an oxygen vacancy", "method": "Plane-wave PAW DFT in VASP 6.6.1, with the potentials In_d, Ga_d_GW, Zn, O and H, at 450 eV, in a periodic amorphous cell of about 72 metal atoms, made self-consistent at the one k-point (¼, ¼, ¼). Each run begins with a rough one in PBEsol, which in a charged cell gives a BRMIX warning, as it starts from neutral atoms. Every run is a single point at a structure that r²SCAN relaxed in our DFT code, in a cell that a learned potential had quenched. A defect's structure is a minimum from a search about one site. It needn't be the lowest there, nor its charge the stable one. The cell has one defect for about 100 O, and a uniform background cancels any charge. Its O are matched to the perfect film's by the least movement, which also names any vacant site, and a distance from the defect is from the nearest of that site and its H. r²SCAN and LAK are meta-GGAs, and HSE06 is a screened hybrid. A quadrupole coupling, as NMR sees it, is C_Q = eQV_zz/h, where V_zz is the largest principal value in size of the electric field gradient at the nucleus, with the atoms at rest and no spin. η is that tensor's asymmetry, from 0 to 1, and near 1 the sign of C_Q means little. Q is 2.85783 for ²H, −25.58 for ¹⁷O, 772 for ¹¹⁵In, 107 for ⁷¹Ga and 122 for ⁶⁷Zn, in mb (Pyykkö, Mol. Phys. 116, 1328, 2018), the last good to 8%. The cores are frozen, so their polarisation is left out. The atoms described are any H, any hydroxyl's O, the nearest metal to any H on metal and, where electrons are trapped, the nearby metal or pair of metals whose spheres gain most s electrons in r²SCAN. Beside an H, those must also match the metals that hold the electrons in our DFT code. If that leaves no O or no metal, the most changed one is added, which is that within 4 Å whose 1s level the defect moves most, up or down. In, Ga and Zn count as bonded to O within 2.65, 2.35 and 2.5 Å, and to H within 2.45, 2.2 and 2.25, and H to O within 1.3.", "film's_making": "The film is modelled by 8 cubic, periodic and stoichiometric cells of 168 atoms, with no surface and no hydrogen of their own. A learned potential cooled each from a melt, at 270 K/ps from 1,900 to 700 K, at no pressure. r²SCAN relaxed the cells to zero pressure, though a cube keeps a shear stress of about 1 GPa, and aged them: it put a vacancy (neutral, and +2) or a proton at each O, or a hydride beside each metal atom, relaxed, undid that and relaxed again, and kept any form that was over 0.04 eV lower with no O–O or metal–metal bond. A wider search can still find lower ones. A sputtered or ALD film isn't made so, and its structure may differ.", "known_errors": "Against PySCF's r²SCAN with all electrons in 11 small molecules, the gradients at In, Ga and Zn were on average 10 to 12% too small with the usual potentials, and 2 to 4% with semicore ones, which free the next s and p shells. With either they were about 4% too small at O, and 3% too large at H. In four cells of amorphous InGaZnO₄, semicore potentials raised In's by 10%, Ga's by 9% and Zn's by 4%. No value here is corrected for that. In five defects' cells with the usual potentials, a cutoff of 600 eV or four k-points moved an element's in r²SCAN by under 1% on average. No larger cell was tried, and no second code has repeated a film.", "lab_check": "Against seven measured couplings of Zn, Ga and O in crystalline oxides and hydroxides, r²SCAN's median miss was 20%, which misses our bar of 15%, LAK's 20% and HSE06's 18%. r²SCAN's were 20 to 26% too small at three Ga, 43% at the one Zn, and up to 17% too large at three O. With semicore potentials, which we tried afterwards, its median miss was 18%. We found none at In or H, or in a film.", "series": "Quadrupole couplings: oxygen vacancies in amorphous InGaZnO₄ (cooled at 270 K/ps)", "cell": {"name": "cell 2, site 146", "atoms_with_no_defect": "In24 Ga24 Zn24 O96", "side_Å": 13.05, "film's_density_g/cm³": 5.75}, "charge": "0", "metals_about_the_vacant_site_in_the_perfect_film": "InGaZn2", "atoms_within_4_Å_of_the_defect_or_described_below,_by_their_numbers_in_this_cell,_xyz_in_Å": "the vacant site: 0.00 0.00 0.00; Ga 26: -1.01 0.44 1.28; In 21: 0.61 1.56 -0.66; Zn 59: -1.42 -0.77 -1.89; Zn 63: 2.42 -0.91 0.02; O 88: 2.27 0.44 -1.30; O 159: -1.46 1.11 -1.99; O 109: -1.16 -1.12 2.25; O 87: -2.78 0.43 0.45; O 76: 2.46 -0.20 1.72; O 155: 1.35 2.80 0.90; Ga 41: -2.81 1.73 -0.86; O 79: -1.48 1.84 2.51; O 92: 2.19 -2.58 -0.77; O 125: -0.20 -1.61 -3.20; O 122: -2.20 -2.42 -1.56; O 105: 0.81 3.40 -1.66; In 8: 2.80 1.86 1.97; Zn 69: 1.54 -2.58 -2.55; In 17: -0.65 -3.17 2.31; O 113: -2.24 3.31 -0.08", "nuclei": [{"nucleus": "¹⁷O of atom 76", "is": "the most changed O within 4 Å", "neighbours_(and_how_many_O_each_metal_has)": "Zn at 1.84 Å (3 O), In at 2.09 Å (6 O), In at 2.11 Å (6 O)", "from_the_defect_Å": 3.0, "in_the_perfect_film": "Zn at 1.86 Å (4 O), In at 2.08 Å (6 O), In at 2.08 Å (6 O)", "moved_from_there_Å": 0.02, "in_the_perfect_film_in_r²SCAN": {"C_Q_MHz": 4.66, "η": 0.21}, "C_Q_MHz": {"r²SCAN": 4.02, "LAK": 3.64, "HSE06": 4.23}, "η": {"r²SCAN": 0.39, "LAK": 0.45, "HSE06": 0.35}}, {"nucleus": "⁷¹Ga of atom 26", "is": "a metal with a share of the trapped electrons", "neighbours": "O at 1.85, 1.92 and 1.96 Å; nearest metal In at 2.76 Å", "from_the_defect_Å": 1.69, "in_the_perfect_film": "O at 1.80, 1.84, 1.85 and 1.91 Å; nearest metal Zn at 3.11 Å", "moved_from_there_Å": 0.24, "s_electrons_gained_in_r²SCAN": 0.1, "in_the_perfect_film_in_r²SCAN": {"C_Q_MHz": 19.8, "η": 0.18}, "C_Q_MHz": {"r²SCAN": -19.5, "LAK": -21.0, "HSE06": -20.5}, "η": {"r²SCAN": 0.87, "LAK": 0.83, "HSE06": 0.87}}, {"nucleus": "¹¹⁵In of atom 21", "is": "a metal with a share of the trapped electrons", "neighbours": "O at 2.10, 2.11, 2.12 and 2.51 Å; nearest metal Ga at 2.76 Å", "from_the_defect_Å": 1.8, "in_the_perfect_film": "O at 2.05, 2.05, 2.11, 2.20 and 2.39 Å; nearest metal Zn at 3.03 Å", "moved_from_there_Å": 0.51, "s_electrons_gained_in_r²SCAN": 0.07, "in_the_perfect_film_in_r²SCAN": {"C_Q_MHz": -252, "η": 0.36}, "C_Q_MHz": {"r²SCAN": -197, "LAK": -208, "HSE06": -216}, "η": {"r²SCAN": 0.87, "LAK": 0.82, "HSE06": 0.84}}], "other_atoms_within_4_Å": {"columns": "the atom (and its neighbours), its distance from the defect in Å, C_Q in MHz in the perfect film in r²SCAN, the same here in r²SCAN, LAK and HSE06, and η here in r²SCAN", "rows": ["Zn 59 (3 O, was 4 O) 2.49 23.3 47.7 48.3 48.4 0.67", "Zn 63 (3 O, was 4 O) 2.58 31.2 58.1 58.9 59.0 0.26", "O 88 (In2Zn) 2.65 5.32 5.41 5.02 5.67 0.91", "O 159 (InGaZn2) 2.71 1.75 2.27 2.18 2.39 0.91", "O 109 (InGaZn) 2.77 4.93 5.47 5.05 5.72 0.47", "O 87 (Ga3) 2.85 5.29 4.78 4.42 4.97 0.52", "O 155 (In3) 3.24 3.54 3.23 2.88 3.45 0.69", "Ga 41 (4 O) 3.41 -9.5 -9.8 -9.7 -10.1 0.76", "O 79 (InGa2) 3.45 5.55 4.92 4.57 5.17 0.47", "O 92 (InZn2) 3.46 5.24 4.81 4.24 5.09 0.47", "O 125 (InGaZn2) 3.58 -2.36 -1.62 -1.56 -1.71 0.48", "O 122 (InGaZn) 3.62 -4.02 -4.58 -4.25 -4.72 0.86", "O 105 (In2Zn) 3.87 5.65 5.70 5.32 5.93 0.51", "In 8 (6 O) 3.89 181 180 180 190 0.99", "Zn 69 (4 O) 3.94 -27.7 -24.8 -25.0 -26.1 0.71", "In 17 (5 O) 3.97 221 193 189 202 0.88", "O 113 (InGa2) 4.00 5.02 5.23 4.80 5.48 0.46"]}, "run_times": ["r²SCAN ground state, with core levels and field gradients, in VASP, 2 runs (167 to 168 atoms): 799 to 902 s each on 16 vCPUs (AMD EPYC, Intel Xeon).", "LAK ground state, with core levels and field gradients, in VASP (167 atoms): 816 s on 16 vCPUs (AMD EPYC).", "HSE06 ground state, with core levels and field gradients, in VASP (167 atoms): 2,908 s on 16 vCPUs (Intel Xeon)."]}